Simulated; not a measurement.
{"material": "monolayer HfSe₂ on NiAl(110)", "family": "contacts to monolayer semiconductors", "design": {"channel": "HfSe2", "contact": "NiAl", "face": null}, "system": "monolayer HfSe₂ on NiAl(110)", "channel": "HfSe₂", "contact": "NiAl", "contact_structure": "B2", "contact_face": "(110)", "method": "One unstrained sheet on a slab of the contact, relaxed in r²SCAN+rVV10 by our DFT code, with 0.1 eV of Gaussian smearing, from a structure that the learned potential PET-MAD had chosen and relaxed. The free sheet's HSE06 band edges, with spin–orbit shifts from r²SCAN in VASP, are placed by the electrostatic potential at the sheet's innermost atoms. The values are the cells' weighted mean.", "check_against_measurements": {"summary": "Against published spectra of 18 monolayers on clean conductors (such as those of Bruix et al.), hole barriers were 0.20 eV off (root mean square, and 0.64 at worst), and the change from one channel to another 0.13 eV off, while three monolayer transistors' electron barriers (Xing et al. and Liu et al.) were 0.16 to 0.63 eV under the calculated ones. The change from one contact to another is much less sure: in those spectra it was 0.23 eV off, no better than predicting no change (0.20), and in devices, mostly of thicker flakes that were calculated as one sheet, it was 0.34 eV off against 0.42, a gain that rests on one laboratory's series, with only 5 of 14 large calculated changes measured at half their size or more. One more measured contact gave no result, as its relaxation didn't settle. A later comparison, with one spectrum each of MoSSe, WSSe, PtTe₂, phosphorene, arsenene and PbI₂ (such as that of Sakano et al.), was worse: their hole barriers were 0.38 eV off (0.73 for phosphorene), and a change of channel 0.41 eV, against 0.73 for predicting none. Beyond those, only the dichalcogenides of Mo and W, PtSe₂, InSe and GaSe were compared. The other properties, the metallic compounds and most of the other contacts weren't.", "properties": {"electron barrier": {"bar": "missed, with an error of 0.23 eV in a change of contact in spectra, against 0.20 for predicting no change, though it met the bar in devices and, over all the spectra, for a change of channel", "least_change_taken_as_resolved": "0.45 eV"}, "hole barrier": {"bar": "missed, with an error of 0.23 eV in a change of contact in spectra, against 0.20 for predicting no change, though it met the bar in devices and, over all the spectra, for a change of channel", "least_change_taken_as_resolved": "0.45 eV"}}, "failed": {"a barrier's change between two contacts, against spectra": "an error in a change of 0.23 eV, against a bar of 0.40 and 0.20 for predicting no change, though it beat that against devices"}}, "limits": "This is an ideal, clean and static contact to an undoped sheet, unlike a metal that is evaporated straight onto one. The free sheet's edges are moved rigidly, which leaves out the contact's screening of the gap and the mixing of their states. Barriers read from transistors can be far lower. Only pure Fe, Co and Ni have spin, and no charge density wave is looked for, though a contact's free top layer can relax into one. The sheet can shift one thin slab's work function by up to about 0.3 eV.", "definitions": "The electron barrier is the sheet's conduction edge less the Fermi level, and the hole barrier the Fermi level less its valence edge. The spacing is between the two facing planes of atoms. The work of separation parts the two without letting either relax.", "free_sheet": {"structure": "1T", "lattice_A": [3.754, 3.754], "ionisation_energy_eV": 5.908, "electron_affinity_eV": 4.772}, "values": {"electron_barrier_eV": 0.304, "hole_barrier_eV": 0.832, "work_function_of_slab_underside_eV": 4.888, "vacuum_level_change_on_adding_sheet_eV": 0.165, "rigid_work_of_separation_J_per_m2": 0.365, "spacing_between_outer_planes_A": 3.189}, "cells": [{"contact_thickness": "5 planes", "contact_strains": [0.0056, -0.0235], "area_A2": 158.7, "weight": 0.5, "values": {"electron_barrier_eV": 0.305, "hole_barrier_eV": 0.831, "work_function_of_slab_underside_eV": 4.887, "vacuum_level_change_on_adding_sheet_eV": 0.167, "rigid_work_of_separation_J_per_m2": 0.362, "spacing_between_outer_planes_A": 3.186}, "largest_force_eV_per_A": 0.036, "structure_from_learned_potential": {"cell_A": [[-1.877, 9.754, 0.0], [-15.018, -6.503, 0.0], [0.0, 0.0, 28.263]], "symbols": ["Hf", "Se", "Se", "Hf", "Se", "Se", "Hf", "Se", "Se", "Hf", "Se", "Se", "Hf", "Se", "Se", "Hf", "Se", "Se", "Hf", "Se", "Se", "Hf", "Se", "Se", "Hf", "Se", "Se", "Hf", "Se", "Se", "Hf", "Se", "Se", "Hf", "Se", "Se", "Hf", "Se", "Se", "Al", "Al", "Al", "Al", "Al", "Al", "Al", "Al", "Al", "Al", "Al", "Al", "Al", "Al", "Ni", "Ni", "Ni", "Ni", "Ni", "Ni", "Ni", "Ni", "Ni", "Ni", "Ni", "Ni", "Ni", "Ni", "Al", "Al", "Al", "Al", "Al", "Al", "Al", "Al", "Al", "Al", "Al", "Al", "Al", "Al", "Ni", "Ni", "Ni", "Ni", "Ni", "Ni", "Ni", "Ni", "Ni", "Ni", "Ni", "Ni", "Ni", "Ni", "Al", "Al", "Al", "Al", "Al", "Al", "Al", "Al", "Al", "Al", "Al", "Al", "Al", "Al", "Ni", "Ni", "Ni", "Ni", "Ni", "Ni", "Ni", "Ni", "Ni", "Ni", "Ni", "Ni", "Ni", "Ni", "Al", "Al", "Al", "Al", "Al", "Al", "Al", "Al", "Al", "Al", "Al", "Al", "Al", "Al", "Ni", "Ni", "Ni", "Ni", "Ni", "Ni", "Ni", "Ni", "Ni", "Ni", "Ni", "Ni", "Ni", "Ni", "Al", "Al", "Al", "Al", "Al", "Al", "Al", "Al", "Al", "Al", "Al", "Al", "Al", "Al", "Ni", "Ni", "Ni", "Ni", "Ni", "Ni", "Ni", "Ni", "Ni", "Ni", "Ni", "Ni", "Ni", "Ni"], "positions_A": [[-29.79, 0.11, 19.632], [-29.791, 2.252, 21.22], [-27.931, 1.238, 18.027], [-31.657, 3.344, 19.674], [-31.667, 5.534, 21.175], [-29.775, 4.423, 18.088], [-26.05, 0.134, 19.633], [-26.037, 2.262, 21.228], [-24.138, 1.206, 18.095], [-27.909, 3.368, 19.699], [-27.94, 5.543, 21.237], [-26.042, 4.46, 18.107], [-29.792, 6.614, 19.633], [-29.792, 8.78, 21.171], [-27.882, 7.687, 18.087], [-24.16, 3.375, 19.697], [-24.145, 5.524, 21.263], [-22.274, 4.425, 18.101], [-26.027, 6.604, 19.726], [-26.057, 8.802, 21.226], [-24.152, 7.67, 18.117], [-20.405, 3.341, 19.699], [-20.386, 5.503, 21.253], [-18.542, 4.438, 18.085], [-22.26, 6.589, 19.692], [-22.254, 8.77, 21.217], [-20.376, 7.626, 18.058], [-24.157, 9.843, 19.699], [-24.152, 12.018, 21.242], [-22.282, 10.927, 18.094], [-16.642, 3.324, 19.598], [-16.616, 5.477, 21.184], [-14.766, 4.446, 17.988], [-18.517, 6.591, 19.709], [-18.518, 8.775, 21.221], [-16.665, 7.684, 18.087], [-20.382, 9.813, 19.629], [-20.366, 11.991, 21.172], [-18.494, 10.889, 17.996], [-0.012, 0.005, 15.233], [-0.93, 4.877, 15.27], [-2.55, 1.165, 15.306], [-3.494, 6.046, 15.242], [-5.096, 2.331, 15.278], [-6.695, -1.387, 15.31], [-6.042, 7.199, 15.319], [-7.646, 3.482, 15.296], [-9.247, -0.235, 15.253], [-10.852, -3.955, 15.22], [-10.181, 4.648, 15.314], [-11.8, 0.928, 15.288], [-13.42, -2.785, 15.25], [-14.336, 2.087, 15.229], [-3.963, 8.473, 15.135], [-3.028, 3.626, 15.226], [-4.629, -0.103, 15.149], [-5.57, 4.763, 15.133], [-7.171, 1.053, 15.137], [-8.772, -2.662, 15.141], [-8.112, 5.92, 15.133], [-9.716, 2.19, 15.183], [-11.319, -1.533, 15.281], [-12.935, -5.231, 15.332], [-12.257, 3.377, 15.142], [-13.871, -0.346, 15.14], [-0.47, 2.43, 15.136], [-1.414, 7.333, 15.314], [-14.213, -4.645, 13.214], [-15.152, 0.232, 13.214], [-1.743, 3.019, 13.214], [-2.682, 7.896, 13.214], [-4.291, 4.18, 13.214], [-5.9, 0.464, 13.214], [-3.352, -0.697, 13.214], [-6.838, 5.342, 13.214], [-8.448, 1.626, 13.214], [-10.057, -2.09, 13.214], [-7.509, -3.252, 13.214], [-10.995, 2.787, 13.214], [-12.604, -0.929, 13.214], [-13.543, 3.948, 13.214], [-1.274, 0.581, 13.162], [-2.212, 5.458, 13.162], [-3.822, 1.742, 13.162], [-4.76, 6.619, 13.162], [-6.369, 2.903, 13.162], [-7.978, -0.813, 13.162], [-5.431, -1.974, 13.162], [-8.917, 4.064, 13.162], [-10.526, 0.348, 13.162], [-12.135, -3.368, 13.162], [-11.464, 5.226, 13.162], [-13.074, 1.51, 13.162], [-14.683, -2.206, 13.162], [-15.621, 2.671, 13.162], [-13.409, -2.787, 11.149], [-14.347, 2.09, 11.149], [-0.939, 4.877, 11.149], [0.0, 0.0, 11.149], [-3.486, 6.038, 11.149], [-5.095, 2.322, 11.149], [-2.548, 1.161, 11.149], [-6.034, 7.2, 11.149], [-7.643, 3.484, 11.149], [-9.252, -0.232, 11.149], [-6.704, -1.394, 11.149], [-10.191, 4.645, 11.149], [-11.8, 0.929, 11.149], [-10.861, -3.948, 11.149], [-0.469, 2.439, 11.155], [-1.408, 7.316, 11.155], [-3.017, 3.6, 11.155], [-3.956, 8.477, 11.155], [-5.565, 4.761, 11.155], [-7.174, 1.045, 11.155], [-4.626, -0.116, 11.155], [-8.112, 5.922, 11.155], [-9.721, 2.206, 11.155], [-11.33, -1.51, 11.155], [-8.783, -2.671, 11.155], [-12.269, 3.368, 11.155], [-13.878, -0.348, 11.155], [-12.94, -5.226, 11.155], [-12.604, -0.929, 9.097], [-13.543, 3.948, 9.097], [-15.152, 0.232, 9.097], [-14.213, -4.645, 9.097], [-2.682, 7.896, 9.097], [-4.291, 4.18, 9.097], [-1.743, 3.019, 9.097], [-3.352, -0.697, 9.097], [-6.838, 5.342, 9.097], [-8.448, 1.626, 9.097], [-5.9, 0.464, 9.097], [-7.509, -3.252, 9.097], [-10.995, 2.787, 9.097], [-10.057, -2.09, 9.097], [-14.683, -2.206, 9.143], [-15.621, 2.671, 9.143], [-2.212, 5.458, 9.143], [-1.274, 0.581, 9.143], [-4.76, 6.619, 9.143], [-6.369, 2.903, 9.143], [-3.822, 1.742, 9.143], [-5.431, -1.974, 9.143], [-8.917, 4.064, 9.143], [-10.526, 0.348, 9.143], [-7.978, -0.813, 9.143], [-11.464, 5.226, 9.143], [-13.074, 1.51, 9.143], [-12.135, -3.368, 9.143], [-11.8, 0.929, 7.0], [-10.861, -3.948, 7.0], [-14.347, 2.09, 7.0], [-13.409, -2.787, 7.0], [-15.018, -6.503, 7.0], [-3.486, 6.038, 7.0], [-15.956, -1.626, 7.0], [-2.548, 1.161, 7.0], [-6.034, 7.2, 7.0], [-7.643, 3.484, 7.0], [-5.095, 2.322, 7.0], [-6.704, -1.394, 7.0], [-10.191, 4.645, 7.0], [-9.252, -0.232, 7.0], [-13.878, -0.348, 7.148], [-12.94, -5.226, 7.148], [-1.408, 7.316, 7.148], [-0.469, 2.439, 7.148], [-3.956, 8.477, 7.148], [-5.565, 4.761, 7.148], [-3.017, 3.6, 7.148], [-4.626, -0.116, 7.148], [-8.112, 5.922, 7.148], [-9.721, 2.206, 7.148], [-7.174, 1.045, 7.148], [-8.783, -2.671, 7.148], [-12.269, 3.368, 7.148], [-11.33, -1.51, 7.148]]}, "structure_after_dft": {"cell_A": [[-1.877, 9.754, 0.0], [-15.018, -6.503, 0.0], [0.0, 0.0, 28.263]], "symbols": ["Hf", "Se", "Se", "Hf", "Se", "Se", "Hf", "Se", "Se", "Hf", "Se", "Se", "Hf", "Se", "Se", "Hf", "Se", "Se", "Hf", "Se", "Se", "Hf", "Se", "Se", "Hf", "Se", "Se", "Hf", "Se", "Se", "Hf", "Se", "Se", "Hf", "Se", "Se", "Hf", "Se", "Se", "Al", "Al", "Al", "Al", "Al", "Al", "Al", "Al", "Al", "Al", "Al", "Al", "Al", "Al", "Ni", "Ni", "Ni", "Ni", "Ni", "Ni", "Ni", "Ni", "Ni", "Ni", "Ni", "Ni", "Ni", "Ni", "Al", "Al", "Al", "Al", "Al", "Al", "Al", "Al", "Al", "Al", "Al", "Al", "Al", "Al", "Ni", "Ni", "Ni", "Ni", "Ni", "Ni", "Ni", "Ni", "Ni", "Ni", "Ni", "Ni", "Ni", "Ni", "Al", "Al", "Al", "Al", "Al", "Al", "Al", "Al", "Al", "Al", "Al", "Al", "Al", "Al", "Ni", "Ni", "Ni", "Ni", "Ni", "Ni", "Ni", "Ni", "Ni", "Ni", "Ni", "Ni", "Ni", "Ni", "Al", "Al", "Al", "Al", "Al", "Al", "Al", "Al", "Al", "Al", "Al", "Al", "Al", "Al", "Ni", "Ni", "Ni", "Ni", "Ni", "Ni", "Ni", "Ni", "Ni", "Ni", "Ni", "Ni", "Ni", "Ni", "Al", "Al", "Al", "Al", "Al", "Al", "Al", "Al", "Al", "Al", "Al", "Al", "Al", "Al", "Ni", "Ni", "Ni", "Ni", "Ni", "Ni", "Ni", "Ni", "Ni", "Ni", "Ni", "Ni", "Ni", "Ni"], "positions_A": [[-29.773, 0.097, 19.887], [-29.789, 2.257, 21.458], [-27.902, 1.201, 18.325], [-31.655, 3.352, 19.898], [-31.654, 5.524, 21.433], [-29.763, 4.421, 18.329], [-26.03, 0.108, 19.894], [-26.03, 2.255, 21.479], [-24.136, 1.196, 18.35], [-27.895, 3.349, 19.93], [-27.924, 5.526, 21.466], [-26.021, 4.439, 18.364], [-29.78, 6.607, 19.872], [-29.782, 8.764, 21.439], [-27.876, 7.685, 18.33], [-24.15, 3.355, 19.938], [-24.15, 5.516, 21.5], [-22.276, 4.437, 18.366], [-26.019, 6.596, 19.943], [-26.039, 8.779, 21.471], [-24.143, 7.676, 18.367], [-20.395, 3.345, 19.927], [-20.381, 5.51, 21.484], [-18.538, 4.438, 18.33], [-22.265, 6.595, 19.946], [-22.265, 8.773, 21.48], [-20.4, 7.666, 18.351], [-24.146, 9.846, 19.933], [-24.144, 12.018, 21.481], [-22.28, 10.931, 18.345], [-16.633, 3.34, 19.868], [-16.631, 5.5, 21.441], [-14.761, 4.437, 18.298], [-18.516, 6.6, 19.923], [-18.507, 8.771, 21.463], [-16.648, 7.682, 18.332], [-20.386, 9.839, 19.905], [-20.38, 12.015, 21.446], [-18.516, 10.915, 18.31], [-0.006, 0.001, 15.21], [-0.935, 4.877, 15.24], [-2.544, 1.161, 15.275], [-3.49, 6.038, 15.219], [-5.094, 2.321, 15.244], [-6.703, -1.396, 15.273], [-6.033, 7.201, 15.281], [-7.644, 3.484, 15.256], [-9.251, -0.233, 15.226], [-10.857, -3.951, 15.208], [-10.193, 4.643, 15.286], [-11.805, 0.928, 15.26], [-13.415, -2.786, 15.225], [-14.343, 2.087, 15.211], [-3.962, 8.478, 15.045], [-3.019, 3.603, 15.07], [-4.628, -0.115, 15.053], [-5.569, 4.762, 15.046], [-7.172, 1.045, 15.047], [-8.776, -2.672, 15.046], [-8.114, 5.92, 15.048], [-9.723, 2.202, 15.061], [-11.329, -1.516, 15.089], [-12.939, -5.228, 15.102], [-12.262, 3.366, 15.045], [-13.875, -0.351, 15.044], [-0.472, 2.438, 15.044], [-1.411, 7.32, 15.103], [-14.213, -4.645, 13.121], [-15.152, 0.232, 13.121], [-1.743, 3.019, 13.121], [-2.682, 7.896, 13.121], [-4.291, 4.18, 13.121], [-5.9, 0.464, 13.121], [-3.352, -0.697, 13.121], [-6.838, 5.342, 13.121], [-8.448, 1.626, 13.121], [-10.057, -2.09, 13.121], [-7.509, -3.252, 13.121], [-10.995, 2.787, 13.121], [-12.604, -0.929, 13.121], [-13.543, 3.948, 13.121], [-1.274, 0.581, 13.108], [-2.212, 5.458, 13.108], [-3.822, 1.742, 13.108], [-4.76, 6.619, 13.108], [-6.369, 2.903, 13.108], [-7.978, -0.813, 13.108], [-5.431, -1.974, 13.108], [-8.917, 4.064, 13.108], [-10.526, 0.348, 13.108], [-12.135, -3.368, 13.108], [-11.464, 5.226, 13.108], [-13.074, 1.51, 13.108], [-14.683, -2.206, 13.108], [-15.621, 2.671, 13.108], [-13.409, -2.787, 11.082], [-14.347, 2.09, 11.082], [-0.939, 4.877, 11.082], [0.0, 0.0, 11.082], [-3.486, 6.038, 11.082], [-5.095, 2.322, 11.082], [-2.548, 1.161, 11.082], [-6.034, 7.2, 11.082], [-7.643, 3.484, 11.082], [-9.252, -0.232, 11.082], [-6.704, -1.394, 11.082], [-10.191, 4.645, 11.082], [-11.8, 0.929, 11.082], [-10.861, -3.948, 11.082], [-0.469, 2.439, 11.081], [-1.408, 7.316, 11.081], [-3.017, 3.6, 11.081], [-3.956, 8.477, 11.081], [-5.565, 4.761, 11.081], [-7.174, 1.045, 11.081], [-4.626, -0.116, 11.081], [-8.112, 5.922, 11.081], [-9.721, 2.206, 11.081], [-11.33, -1.51, 11.081], [-8.783, -2.671, 11.081], [-12.269, 3.368, 11.081], [-13.878, -0.348, 11.081], [-12.94, -5.226, 11.081], [-12.604, -0.929, 9.043], [-13.543, 3.948, 9.043], [-15.152, 0.232, 9.043], [-14.213, -4.645, 9.043], [-2.682, 7.896, 9.043], [-4.291, 4.18, 9.043], [-1.743, 3.019, 9.043], [-3.352, -0.697, 9.043], [-6.838, 5.342, 9.043], [-8.448, 1.626, 9.043], [-5.9, 0.464, 9.043], [-7.509, -3.252, 9.043], [-10.995, 2.787, 9.043], [-10.057, -2.09, 9.043], [-14.683, -2.206, 9.055], [-15.621, 2.671, 9.055], [-2.212, 5.458, 9.055], [-1.274, 0.581, 9.055], [-4.76, 6.619, 9.055], [-6.369, 2.903, 9.055], [-3.822, 1.742, 9.055], [-5.431, -1.974, 9.055], [-8.917, 4.064, 9.055], [-10.526, 0.348, 9.055], [-7.978, -0.813, 9.055], [-11.464, 5.226, 9.055], [-13.074, 1.51, 9.055], [-12.135, -3.368, 9.055], [-11.8, 0.929, 6.913], [-10.861, -3.948, 6.913], [-14.347, 2.09, 6.913], [-13.409, -2.787, 6.913], [-15.018, -6.503, 6.913], [-3.486, 6.038, 6.913], [-15.956, -1.626, 6.913], [-2.548, 1.161, 6.913], [-6.034, 7.2, 6.913], [-7.643, 3.484, 6.913], [-5.095, 2.322, 6.913], [-6.704, -1.394, 6.913], [-10.191, 4.645, 6.913], [-9.252, -0.232, 6.913], [-13.878, -0.348, 7.11], [-12.94, -5.226, 7.11], [-1.408, 7.316, 7.11], [-0.469, 2.439, 7.11], [-3.956, 8.477, 7.11], [-5.565, 4.761, 7.11], [-3.017, 3.6, 7.11], [-4.626, -0.116, 7.11], [-8.112, 5.922, 7.11], [-9.721, 2.206, 7.11], [-7.174, 1.045, 7.11], [-8.783, -2.671, 7.11], [-12.269, 3.368, 7.11], [-11.33, -1.51, 7.11]]}}, {"contact_thickness": "6 planes", "contact_strains": [0.0056, -0.0235], "area_A2": 158.7, "weight": 0.5, "values": {"electron_barrier_eV": 0.303, "hole_barrier_eV": 0.833, "work_function_of_slab_underside_eV": 4.888, "vacuum_level_change_on_adding_sheet_eV": 0.164, "rigid_work_of_separation_J_per_m2": 0.368, "spacing_between_outer_planes_A": 3.192}, "largest_force_eV_per_A": 0.017, "structure_from_learned_potential": {"cell_A": [[-1.877, 9.754, 0.0], [-15.018, -6.503, 0.0], [0.0, 0.0, 30.298]], "symbols": ["Hf", "Se", "Se", "Hf", "Se", "Se", "Hf", "Se", "Se", "Hf", "Se", "Se", "Hf", "Se", "Se", "Hf", "Se", "Se", "Hf", "Se", "Se", "Hf", "Se", "Se", "Hf", "Se", "Se", "Hf", "Se", "Se", "Hf", "Se", "Se", "Hf", "Se", "Se", "Hf", "Se", "Se", "Al", "Al", "Al", "Al", "Al", "Al", "Al", "Al", "Al", "Al", "Al", "Al", "Al", "Al", "Ni", "Ni", "Ni", "Ni", "Ni", "Ni", "Ni", "Ni", "Ni", "Ni", "Ni", "Ni", "Ni", "Ni", "Al", "Al", "Al", "Al", "Al", "Al", "Al", "Al", "Al", "Al", "Al", "Al", "Al", "Al", "Ni", "Ni", "Ni", "Ni", "Ni", "Ni", "Ni", "Ni", "Ni", "Ni", "Ni", "Ni", "Ni", "Ni", "Al", "Al", "Al", "Al", "Al", "Al", "Al", "Al", "Al", "Al", "Al", "Al", "Al", "Al", "Ni", "Ni", "Ni", "Ni", "Ni", "Ni", "Ni", "Ni", "Ni", "Ni", "Ni", "Ni", "Ni", "Ni", "Al", "Al", "Al", "Al", "Al", "Al", "Al", "Al", "Al", "Al", "Al", "Al", "Al", "Al", "Ni", "Ni", "Ni", "Ni", "Ni", "Ni", "Ni", "Ni", "Ni", "Ni", "Ni", "Ni", "Ni", "Ni", "Al", "Al", "Al", "Al", "Al", "Al", "Al", "Al", "Al", "Al", "Al", "Al", "Al", "Al", "Ni", "Ni", "Ni", "Ni", "Ni", "Ni", "Ni", "Ni", "Ni", "Ni", "Ni", "Ni", "Ni", "Ni", "Al", "Al", "Al", "Al", "Al", "Al", "Al", "Al", "Al", "Al", "Al", "Al", "Al", "Al", "Ni", "Ni", "Ni", "Ni", "Ni", "Ni", "Ni", "Ni", "Ni", "Ni", "Ni", "Ni", "Ni", "Ni"], "positions_A": [[-29.774, 0.11, 21.686], [-29.771, 2.254, 23.274], [-27.917, 1.236, 20.078], [-31.638, 3.348, 21.729], [-31.65, 5.538, 23.228], [-29.758, 4.424, 20.14], [-26.033, 0.134, 21.678], [-26.013, 2.264, 23.27], [-24.123, 1.205, 20.134], [-27.891, 3.367, 21.747], [-27.917, 5.543, 23.282], [-26.028, 4.459, 20.146], [-29.775, 6.615, 21.684], [-29.77, 8.782, 23.221], [-27.867, 7.686, 20.133], [-24.141, 3.377, 21.732], [-24.125, 5.524, 23.298], [-22.254, 4.427, 20.138], [-26.009, 6.603, 21.765], [-26.037, 8.801, 23.266], [-24.135, 7.673, 20.154], [-20.386, 3.346, 21.743], [-20.373, 5.508, 23.297], [-18.52, 4.446, 20.134], [-22.241, 6.593, 21.729], [-22.238, 8.771, 23.257], [-20.353, 7.631, 20.103], [-24.139, 9.845, 21.737], [-24.136, 12.02, 23.28], [-22.261, 10.933, 20.136], [-16.626, 3.329, 21.65], [-16.6, 5.48, 23.238], [-14.75, 4.448, 20.042], [-18.497, 6.596, 21.76], [-18.503, 8.78, 23.271], [-16.644, 7.689, 20.141], [-20.364, 9.819, 21.674], [-20.353, 11.994, 23.221], [-18.474, 10.894, 20.049], [-0.012, 0.004, 17.279], [-0.93, 4.877, 17.312], [-2.55, 1.164, 17.346], [-3.493, 6.046, 17.287], [-5.096, 2.331, 17.321], [-6.696, -1.387, 17.353], [-6.042, 7.198, 17.359], [-7.646, 3.481, 17.337], [-9.249, -0.236, 17.295], [-10.853, -3.956, 17.265], [-10.182, 4.646, 17.357], [-11.801, 0.926, 17.332], [-13.42, -2.786, 17.295], [-14.337, 2.086, 17.272], [-3.963, 8.472, 17.183], [-3.028, 3.626, 17.271], [-4.63, -0.102, 17.196], [-5.57, 4.762, 17.18], [-7.172, 1.052, 17.182], [-8.773, -2.663, 17.186], [-8.113, 5.92, 17.179], [-9.716, 2.188, 17.228], [-11.32, -1.534, 17.319], [-12.935, -5.232, 17.369], [-12.258, 3.375, 17.187], [-13.871, -0.348, 17.187], [-0.47, 2.43, 17.184], [-1.413, 7.333, 17.352], [-14.213, -4.645, 15.26], [-15.152, 0.232, 15.26], [-1.743, 3.019, 15.26], [-2.682, 7.896, 15.26], [-4.291, 4.18, 15.26], [-5.9, 0.464, 15.26], [-3.352, -0.697, 15.26], [-6.838, 5.342, 15.26], [-8.448, 1.626, 15.26], [-10.057, -2.09, 15.26], [-7.509, -3.252, 15.26], [-10.995, 2.787, 15.26], [-12.604, -0.929, 15.26], [-13.543, 3.948, 15.26], [-1.274, 0.581, 15.205], [-2.212, 5.458, 15.205], [-3.822, 1.742, 15.205], [-4.76, 6.619, 15.205], [-6.369, 2.903, 15.205], [-7.978, -0.813, 15.205], [-5.431, -1.974, 15.205], [-8.917, 4.064, 15.205], [-10.526, 0.348, 15.205], [-12.135, -3.368, 15.205], [-11.464, 5.226, 15.205], [-13.074, 1.51, 15.205], [-14.683, -2.206, 15.205], [-15.621, 2.671, 15.205], [-13.409, -2.787, 13.188], [-14.347, 2.09, 13.188], [-0.939, 4.877, 13.188], [0.0, 0.0, 13.188], [-3.486, 6.038, 13.188], [-5.095, 2.322, 13.188], [-2.548, 1.161, 13.188], [-6.034, 7.2, 13.188], [-7.643, 3.484, 13.188], [-9.252, -0.232, 13.188], [-6.704, -1.394, 13.188], [-10.191, 4.645, 13.188], [-11.8, 0.929, 13.188], [-10.861, -3.948, 13.188], [-0.469, 2.439, 13.209], [-1.408, 7.316, 13.209], [-3.017, 3.6, 13.209], [-3.956, 8.477, 13.209], [-5.565, 4.761, 13.209], [-7.174, 1.045, 13.209], [-4.626, -0.116, 13.209], [-8.112, 5.922, 13.209], [-9.721, 2.206, 13.209], [-11.33, -1.51, 13.209], [-8.783, -2.671, 13.209], [-12.269, 3.368, 13.209], [-13.878, -0.348, 13.209], [-12.94, -5.226, 13.209], [-12.604, -0.929, 11.16], [-13.543, 3.948, 11.16], [-15.152, 0.232, 11.16], [-14.213, -4.645, 11.16], [-2.682, 7.896, 11.16], [-4.291, 4.18, 11.16], [-1.743, 3.019, 11.16], [-3.352, -0.697, 11.16], [-6.838, 5.342, 11.16], [-8.448, 1.626, 11.16], [-5.9, 0.464, 11.16], [-7.509, -3.252, 11.16], [-10.995, 2.787, 11.16], [-10.057, -2.09, 11.16], [-14.683, -2.206, 11.141], [-15.621, 2.671, 11.141], [-2.212, 5.458, 11.141], [-1.274, 0.581, 11.141], [-4.76, 6.619, 11.141], [-6.369, 2.903, 11.141], [-3.822, 1.742, 11.141], [-5.431, -1.974, 11.141], [-8.917, 4.064, 11.141], [-10.526, 0.348, 11.141], [-7.978, -0.813, 11.141], [-11.464, 5.226, 11.141], [-13.074, 1.51, 11.141], [-12.135, -3.368, 11.141], [-11.8, 0.929, 9.092], [-10.861, -3.948, 9.092], [-14.347, 2.09, 9.092], [-13.409, -2.787, 9.092], [-15.018, -6.503, 9.092], [-3.486, 6.038, 9.092], [-15.956, -1.626, 9.092], [-2.548, 1.161, 9.092], [-6.034, 7.2, 9.092], [-7.643, 3.484, 9.092], [-5.095, 2.322, 9.092], [-6.704, -1.394, 9.092], [-10.191, 4.645, 9.092], [-9.252, -0.232, 9.092], [-13.878, -0.348, 9.146], [-12.94, -5.226, 9.146], [-1.408, 7.316, 9.146], [-0.469, 2.439, 9.146], [-3.956, 8.477, 9.146], [-5.565, 4.761, 9.146], [-3.017, 3.6, 9.146], [-4.626, -0.116, 9.146], [-8.112, 5.922, 9.146], [-9.721, 2.206, 9.146], [-7.174, 1.045, 9.146], [-8.783, -2.671, 9.146], [-12.269, 3.368, 9.146], [-11.33, -1.51, 9.146], [-10.995, 2.787, 7.0], [-10.057, -2.09, 7.0], [-13.543, 3.948, 7.0], [-12.604, -0.929, 7.0], [-14.213, -4.645, 7.0], [-2.682, 7.896, 7.0], [-15.152, 0.232, 7.0], [-1.743, 3.019, 7.0], [-3.352, -0.697, 7.0], [-6.838, 5.342, 7.0], [-4.291, 4.18, 7.0], [-5.9, 0.464, 7.0], [-7.509, -3.252, 7.0], [-8.448, 1.626, 7.0], [-13.074, 1.51, 7.144], [-12.135, -3.368, 7.144], [-15.621, 2.671, 7.144], [-14.683, -2.206, 7.144], [-1.274, 0.581, 7.144], [-4.76, 6.619, 7.144], [-2.212, 5.458, 7.144], [-3.822, 1.742, 7.144], [-5.431, -1.974, 7.144], [-8.917, 4.064, 7.144], [-6.369, 2.903, 7.144], [-7.978, -0.813, 7.144], [-11.464, 5.226, 7.144], [-10.526, 0.348, 7.144]]}, "structure_after_dft": {"cell_A": [[-1.877, 9.754, 0.0], [-15.018, -6.503, 0.0], [0.0, 0.0, 30.298]], "symbols": ["Hf", "Se", "Se", "Hf", "Se", "Se", "Hf", "Se", "Se", "Hf", "Se", "Se", "Hf", "Se", "Se", "Hf", "Se", "Se", "Hf", "Se", "Se", "Hf", "Se", "Se", "Hf", "Se", "Se", "Hf", "Se", "Se", "Hf", "Se", "Se", "Hf", "Se", "Se", "Hf", "Se", "Se", "Al", "Al", "Al", "Al", "Al", "Al", "Al", "Al", "Al", "Al", "Al", "Al", "Al", "Al", "Ni", "Ni", "Ni", "Ni", "Ni", "Ni", "Ni", "Ni", "Ni", "Ni", "Ni", "Ni", "Ni", "Ni", "Al", "Al", "Al", "Al", "Al", "Al", "Al", "Al", "Al", "Al", "Al", "Al", "Al", "Al", "Ni", "Ni", "Ni", "Ni", "Ni", "Ni", "Ni", "Ni", "Ni", "Ni", "Ni", "Ni", "Ni", "Ni", "Al", "Al", "Al", "Al", "Al", "Al", "Al", "Al", "Al", "Al", "Al", "Al", "Al", "Al", "Ni", "Ni", "Ni", "Ni", "Ni", "Ni", "Ni", "Ni", "Ni", "Ni", "Ni", "Ni", "Ni", "Ni", "Al", "Al", "Al", "Al", "Al", "Al", "Al", "Al", "Al", "Al", "Al", "Al", "Al", "Al", "Ni", "Ni", "Ni", "Ni", "Ni", "Ni", "Ni", "Ni", "Ni", "Ni", "Ni", "Ni", "Ni", "Ni", "Al", "Al", "Al", "Al", "Al", "Al", "Al", "Al", "Al", "Al", "Al", "Al", "Al", "Al", "Ni", "Ni", "Ni", "Ni", "Ni", "Ni", "Ni", "Ni", "Ni", "Ni", "Ni", "Ni", "Ni", "Ni", "Al", "Al", "Al", "Al", "Al", "Al", "Al", "Al", "Al", "Al", "Al", "Al", "Al", "Al", "Ni", "Ni", "Ni", "Ni", "Ni", "Ni", "Ni", "Ni", "Ni", "Ni", "Ni", "Ni", "Ni", "Ni"], "positions_A": [[-29.761, 0.094, 21.948], [-29.775, 2.258, 23.514], [-27.892, 1.197, 20.382], [-31.642, 3.352, 21.957], [-31.639, 5.524, 23.492], [-29.752, 4.423, 20.385], [-26.018, 0.109, 21.947], [-26.013, 2.257, 23.53], [-24.124, 1.196, 20.398], [-27.883, 3.346, 21.983], [-27.908, 5.527, 23.518], [-26.01, 4.435, 20.413], [-29.769, 6.608, 21.932], [-29.765, 8.765, 23.496], [-27.865, 7.686, 20.383], [-24.136, 3.356, 21.986], [-24.135, 5.518, 23.548], [-22.26, 4.438, 20.414], [-26.005, 6.594, 21.99], [-26.023, 8.779, 23.518], [-24.131, 7.674, 20.413], [-20.38, 3.345, 21.977], [-20.369, 5.511, 23.535], [-18.519, 4.438, 20.384], [-22.25, 6.598, 21.992], [-22.252, 8.774, 23.528], [-20.381, 7.668, 20.402], [-24.132, 9.844, 21.979], [-24.13, 12.018, 23.528], [-22.264, 10.931, 20.394], [-16.617, 3.339, 21.929], [-16.62, 5.501, 23.5], [-14.748, 4.437, 20.355], [-18.501, 6.6, 21.977], [-18.494, 8.772, 23.518], [-16.632, 7.684, 20.388], [-20.369, 9.842, 21.957], [-20.369, 12.016, 23.501], [-18.498, 10.918, 20.367], [-0.007, 0.001, 17.263], [-0.934, 4.876, 17.29], [-2.545, 1.161, 17.324], [-3.49, 6.038, 17.271], [-5.095, 2.32, 17.298], [-6.703, -1.396, 17.328], [-6.033, 7.201, 17.332], [-7.644, 3.486, 17.309], [-9.251, -0.231, 17.279], [-10.857, -3.95, 17.259], [-10.192, 4.644, 17.337], [-11.805, 0.93, 17.31], [-13.416, -2.785, 17.278], [-14.342, 2.088, 17.263], [-3.961, 8.476, 17.085], [-3.018, 3.603, 17.111], [-4.627, -0.116, 17.093], [-5.568, 4.762, 17.088], [-7.172, 1.046, 17.089], [-8.777, -2.67, 17.087], [-8.114, 5.922, 17.09], [-9.723, 2.204, 17.102], [-11.331, -1.514, 17.126], [-12.94, -5.227, 17.144], [-12.263, 3.367, 17.086], [-13.875, -0.35, 17.085], [-0.471, 2.437, 17.084], [-1.41, 7.32, 17.14], [-14.213, -4.645, 15.168], [-15.152, 0.232, 15.168], [-1.743, 3.019, 15.168], [-2.682, 7.896, 15.168], [-4.291, 4.18, 15.168], [-5.9, 0.464, 15.168], [-3.352, -0.697, 15.168], [-6.838, 5.342, 15.168], [-8.448, 1.626, 15.168], [-10.057, -2.09, 15.168], [-7.509, -3.252, 15.168], [-10.995, 2.787, 15.168], [-12.604, -0.929, 15.168], [-13.543, 3.948, 15.168], [-1.274, 0.581, 15.16], [-2.212, 5.458, 15.16], [-3.822, 1.742, 15.16], [-4.76, 6.619, 15.16], [-6.369, 2.903, 15.16], [-7.978, -0.813, 15.16], [-5.431, -1.974, 15.16], [-8.917, 4.064, 15.16], [-10.526, 0.348, 15.16], [-12.135, -3.368, 15.16], [-11.464, 5.226, 15.16], [-13.074, 1.51, 15.16], [-14.683, -2.206, 15.16], [-15.621, 2.671, 15.16], [-13.409, -2.787, 13.126], [-14.347, 2.09, 13.126], [-0.939, 4.877, 13.126], [0.0, 0.0, 13.126], [-3.486, 6.038, 13.126], [-5.095, 2.322, 13.126], [-2.548, 1.161, 13.126], [-6.034, 7.2, 13.126], [-7.643, 3.484, 13.126], [-9.252, -0.232, 13.126], [-6.704, -1.394, 13.126], [-10.191, 4.645, 13.126], [-11.8, 0.929, 13.126], [-10.861, -3.948, 13.126], [-0.469, 2.439, 13.144], [-1.408, 7.316, 13.144], [-3.017, 3.6, 13.144], [-3.956, 8.477, 13.144], [-5.565, 4.761, 13.144], [-7.174, 1.045, 13.144], [-4.626, -0.116, 13.144], [-8.112, 5.922, 13.144], [-9.721, 2.206, 13.144], [-11.33, -1.51, 13.144], [-8.783, -2.671, 13.144], [-12.269, 3.368, 13.144], [-13.878, -0.348, 13.144], [-12.94, -5.226, 13.144], [-12.604, -0.929, 11.098], [-13.543, 3.948, 11.098], [-15.152, 0.232, 11.098], [-14.213, -4.645, 11.098], [-2.682, 7.896, 11.098], [-4.291, 4.18, 11.098], [-1.743, 3.019, 11.098], [-3.352, -0.697, 11.098], [-6.838, 5.342, 11.098], [-8.448, 1.626, 11.098], [-5.9, 0.464, 11.098], [-7.509, -3.252, 11.098], [-10.995, 2.787, 11.098], [-10.057, -2.09, 11.098], [-14.683, -2.206, 11.081], [-15.621, 2.671, 11.081], [-2.212, 5.458, 11.081], [-1.274, 0.581, 11.081], [-4.76, 6.619, 11.081], [-6.369, 2.903, 11.081], [-3.822, 1.742, 11.081], [-5.431, -1.974, 11.081], [-8.917, 4.064, 11.081], [-10.526, 0.348, 11.081], [-7.978, -0.813, 11.081], [-11.464, 5.226, 11.081], [-13.074, 1.51, 11.081], [-12.135, -3.368, 11.081], [-11.8, 0.929, 9.055], [-10.861, -3.948, 9.055], [-14.347, 2.09, 9.055], [-13.409, -2.787, 9.055], [-15.018, -6.503, 9.055], [-3.486, 6.038, 9.055], [-15.956, -1.626, 9.055], [-2.548, 1.161, 9.055], [-6.034, 7.2, 9.055], [-7.643, 3.484, 9.055], [-5.095, 2.322, 9.055], [-6.704, -1.394, 9.055], [-10.191, 4.645, 9.055], [-9.252, -0.232, 9.055], [-13.878, -0.348, 9.064], [-12.94, -5.226, 9.064], [-1.408, 7.316, 9.064], [-0.469, 2.439, 9.064], [-3.956, 8.477, 9.064], [-5.565, 4.761, 9.064], [-3.017, 3.6, 9.064], [-4.626, -0.116, 9.064], [-8.112, 5.922, 9.064], [-9.721, 2.206, 9.064], [-7.174, 1.045, 9.064], [-8.783, -2.671, 9.064], [-12.269, 3.368, 9.064], [-11.33, -1.51, 9.064], [-10.995, 2.787, 6.924], [-10.057, -2.09, 6.924], [-13.543, 3.948, 6.924], [-12.604, -0.929, 6.924], [-14.213, -4.645, 6.924], [-2.682, 7.896, 6.924], [-15.152, 0.232, 6.924], [-1.743, 3.019, 6.924], [-3.352, -0.697, 6.924], [-6.838, 5.342, 6.924], [-4.291, 4.18, 6.924], [-5.9, 0.464, 6.924], [-7.509, -3.252, 6.924], [-8.448, 1.626, 6.924], [-13.074, 1.51, 7.125], [-12.135, -3.368, 7.125], [-15.621, 2.671, 7.125], [-14.683, -2.206, 7.125], [-1.274, 0.581, 7.125], [-4.76, 6.619, 7.125], [-2.212, 5.458, 7.125], [-3.822, 1.742, 7.125], [-5.431, -1.974, 7.125], [-8.917, 4.064, 7.125], [-6.369, 2.903, 7.125], [-7.978, -0.813, 7.125], [-11.464, 5.226, 7.125], [-10.526, 0.348, 7.125]]}}], "run_times": ["starting structure from the learned potential PET-MAD, 2 runs (179 to 207 atoms): 57 to 73 s each on 16 vCPUs (AMD EPYC).", "r²SCAN+rVV10 relaxation in our DFT code, 2 runs (179 to 207 atoms): 1,678 to 1,771 s each on 60 vCPUs (AMD EPYC).", "r²SCAN+rVV10 single point in our DFT code, 2 runs (179 to 207 atoms): 421 to 664 s each on 60 vCPUs (AMD EPYC).", "r²SCAN+rVV10 single points on the whole and its two parts in our DFT code, 2 runs (179 to 207 atoms): 456 to 579 s each on 60 vCPUs (AMD EPYC, Intel Xeon)."]}